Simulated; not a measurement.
{"formula": "BPO4", "space_group": "P3_121", "property": "relaxed structure and formation energy", "method": {"name": "r²SCAN", "program": "dft", "known_error": "On oxides and halides in our tests, it missed measured formation enthalpies by 0.07 eV per atom and volumes by 1% on average. Its competing phases and elements may have used any of our builds. Put on one zero, their energies agreed within 0.13 meV per atom in nine of ten, but about one magnetic run in fifty ended in another state."}, "notes": ["A learned potential took the relaxation's first steps, and DFT finished it. No distortion of lower symmetry was looked for, except any that an order of spins or orbitals brings, so the crystal may be unstable against one.", "The hull is built from a list of measured and predicted phases of these elements, in the same method. Most of those were relaxed by a learned potential and then loosely by DFT, which in a few left the potential's cell as it was.", "A label such as O1 counts that element's sites, in the structure's order.", "A real form can lie above another if it is made at high pressure or temperature. DFT can also misrank two forms, as r²SCAN puts rutile above anatase, and hcp Co above bcc.", "The gap in r²SCAN is typically 20 to 30% too narrow, by our tests."], "values": {"formation_energy_eV_per_atom": -2.453, "energy_above_hull_meV_per_atom": 27, "cohesive_energy_eV_per_atom": 5.94, "band_gap_eV": 8.07, "gap_is_direct": false, "least_direct_gap_eV": 8.21, "density_g_per_cm3": 3.05, "volume_Å3_per_atom": 9.59, "magnetic_order": "none", "dimensions_of_bonding": 3, "is_polar": false, "nearest_neighbours_Å": {"B–O": 1.46, "P–O": 1.53}, "neighbours": {"B": "4 O at 1.46 Å", "P": "4 O at 1.53 Å", "O1": "1 B at 1.46 Å and 1 P at 1.53 Å (B–O–P 139°)", "O2": "1 B at 1.46 Å and 1 P at 1.53 Å (B–O–P 139°)"}, "lowest_mixture_of_other_formulas": [{"formula": "P2O5", "space_group": "Pnma", "share_of_atoms": 0.583, "formation_energy_eV_per_atom": -2.118, "structure_is_from": "the Materials Project"}, {"formula": "B2O3", "space_group": "P3_121", "share_of_atoms": 0.417, "formation_energy_eV_per_atom": -2.544, "structure_is_from": "the Materials Project"}], "energy_above_that_mixture_meV_per_atom": -158}, "measured": ["Measured at an unlisted temperature: a = 4.461 Å and c = 9.900 Å (Zeitschrift für Kristallographie 219, 32, 2004; COD 8103470). The relaxed volume is 1.2% larger. In the measured cell, the relaxed fractional coordinates put every atom within 0.01 Å of its measured place.", "Measured: density 3.05 g/cm³ (quartz type, sink-float).", "Measured: density 3.069 g/cm³ (high-pressure trigonal, quartz form, X-ray density).", "Measured: density 3.069 g/cm³ (quartz type, X-ray density).", "Measured: volume 9.48 Å³/atom (diffraction)."], "structure": {"cell": {"a": 4.477, "c": 9.943}, "sites": [["B", "3a", 0.4661, 0, "1/3"], ["P", "3b", 0.4654, 0, "5/6"], ["O", "6c", 0.1232, 0.7183, 0.7764], ["O", "6c", 0.1358, 0.7293, 0.2812]], "relaxed_in": "r²SCAN", "before_relaxation": {"source": "a measured one from the Crystallography Open Database", "space_group": "P3_121", "cell": {"a": 4.461, "c": 9.9}, "sites": [["B", "3a", 0.4638, 0, "1/3"], ["P", "3b", 0.4639, 0, "5/6"], ["O", "6c", 0.1232, 0.718, 0.7773], ["O", "6c", 0.1354, 0.7285, 0.2818]]}}, "notes_on_the_results": {"notes": ["Through its 4 O, B shares corners with 4 P. Through its 4 O, P shares corners with 4 B.", "The formation energy is relative to α-rhombohedral B, black P (measured enthalpies usually start from red P or else from white P, which lies higher) and O₂ molecules.", "The crystal lies 27 meV per atom above another structure of this formula, a measured one (COD 1010299) in space group I-4. That structure has a formation energy of −2.480 eV per atom and 10.6 Å³ per atom, and is listed with 6 atoms in its primitive cell. On its own mesh of k-points, that structure's gap is 8.2 eV in r²SCAN.", "The relaxed crystal is itself among the listed phases, one from the Materials Project, and the Materials Project or the COD lists a sample in its space group.", "No moments survive from a start with parallel spins.", "The band gap is indirect, from K to Γ. The least direct gap lies at Γ."]}, "run_times": {"relaxation_and_ground_state": ["r²SCAN single point, 2 runs (18 atoms): 12 s (75 k-points, spin-polarised) and 12 s (243 k-points) on 4 vCPUs (AMD EPYC).", "r²SCAN relaxation (18 atoms, 75 k-points, 5 steps): 10 s on 4 vCPUs (AMD EPYC).", "r²SCAN single point with band energies (18 atoms, 75 k-points, bands at 77 k-points): 7 s on 16 vCPUs (AMD EPYC).", "r²SCAN single point with band energies (18 atoms, 75 k-points, bands at 8 k-points): 7 s on 4 vCPUs (AMD EPYC).", "Together these used 4.6 vCPU-minutes."]}}